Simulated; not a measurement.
{"formula": "Sr4BiPt4O11", "space_group": "P-1", "property": "electric field gradients and quadrupole couplings", "method": {"name": "r²SCAN", "program": "dft", "known_error": "In our tests on 74 crystals, none a known magnet or with a U, 83 quadrupole couplings lay typically 10% from the measured ones, but small ones can be far off, and in four salts with nearly degenerate d orbitals Fe's Mössbauer splittings were mostly 1.6 to 3 times too large."}, "notes": ["The gradients are for atoms at rest. Vzz is the tensor's principal value of largest size. A coupling is the size of eQVzz/h, for the isotope's tabulated quadrupole moment Q (Stone, IAEA, INDC(NDS)-0833, 2021, and for Bi arXiv:2503.19488). A site's number counts its element's sites in the structure's order. The gradients are calculated with harder PAW data than usual, which can change the gradients at elements other than Bi by about a tenth.", "Spin–orbit coupling is left out, which can move the gradients at and beside Bi and Pt. In our tests it moved some heavy elements' by next to nothing, and Bi's in Bi₂Se₃ by over half.", "The gradients are those of the magnetic state, whose order, uneven filling of the orbitals or slight distortion can give a site a gradient or an asymmetry that the structure's symmetry forbids. Where it makes a site's atoms differ, the largest is given. An NQR line leaves out the hyperfine field of that order, which would split it.", "The remaining notes are on the crystal's structure and ground state.", "The magnetic orders were compared without spin–orbit coupling, which is strong on Pt, and can change which is lowest.", "r²SCAN can choose the wrong magnetic order, or give one to a crystal that really has none."], "caution": "Some of these results are doubtful; see the notes after them.", "values": {"sites": {"Sr1": {"Vzz_1e21_V_per_m2": -6.71, "asymmetry": 0.09, "isotope": "87Sr", "quadrupole_coupling_size_MHz": 49.5, "highest_NQR_line_MHz": 8.24}, "Sr2": {"Vzz_1e21_V_per_m2": -5.31, "asymmetry": 0.43, "isotope": "87Sr", "quadrupole_coupling_size_MHz": 39.2, "highest_NQR_line_MHz": 6.43}, "Sr3": {"Vzz_1e21_V_per_m2": -4.49, "asymmetry": 0.78, "isotope": "87Sr", "quadrupole_coupling_size_MHz": 33.1, "highest_NQR_line_MHz": 5.23}, "Sr4": {"Vzz_1e21_V_per_m2": -5.31, "asymmetry": 0.53, "isotope": "87Sr", "quadrupole_coupling_size_MHz": 39.2, "highest_NQR_line_MHz": 6.38}, "Bi": {"Vzz_1e21_V_per_m2": -46.6, "asymmetry": 0.47, "Vzz_axis": "at 52° to its shortest bond (to O)", "isotope": "209Bi", "quadrupole_coupling_size_MHz": 476, "highest_NQR_line_MHz": 77.9}, "Pt1": {"Vzz_1e21_V_per_m2": null}, "Pt2": {"Vzz_1e21_V_per_m2": null}, "Pt3": {"Vzz_1e21_V_per_m2": null}, "Pt4": {"Vzz_1e21_V_per_m2": null}, "O1": {"Vzz_1e21_V_per_m2": -10.5, "asymmetry": 0.76, "isotope": "17O", "quadrupole_coupling_size_MHz": 6.51, "highest_NQR_line_MHz": 1.79}, "O2": {"Vzz_1e21_V_per_m2": -12.2, "asymmetry": 0.7, "isotope": "17O", "quadrupole_coupling_size_MHz": 7.57, "highest_NQR_line_MHz": 2.1}, "O3": {"Vzz_1e21_V_per_m2": -11.3, "asymmetry": 0.79, "isotope": "17O", "quadrupole_coupling_size_MHz": 7.01, "highest_NQR_line_MHz": 1.92}, "O4": {"Vzz_1e21_V_per_m2": -12.4, "asymmetry": 0.78, "isotope": "17O", "quadrupole_coupling_size_MHz": 7.65, "highest_NQR_line_MHz": 2.1}, "O5": {"Vzz_1e21_V_per_m2": 13.3, "asymmetry": 0.54, "isotope": "17O", "quadrupole_coupling_size_MHz": 8.22, "highest_NQR_line_MHz": 2.35}, "O6": {"Vzz_1e21_V_per_m2": 9.99, "asymmetry": 0.36, "isotope": "17O", "quadrupole_coupling_size_MHz": 6.18, "highest_NQR_line_MHz": 1.81}, "O7": {"Vzz_1e21_V_per_m2": 8.35, "asymmetry": 0.08, "isotope": "17O", "quadrupole_coupling_size_MHz": 5.17, "highest_NQR_line_MHz": 1.55}, "O8": {"Vzz_1e21_V_per_m2": -12.4, "asymmetry": 0.8, "isotope": "17O", "quadrupole_coupling_size_MHz": 7.65, "highest_NQR_line_MHz": 2.09}, "O9": {"Vzz_1e21_V_per_m2": -11.5, "asymmetry": 0.8, "isotope": "17O", "quadrupole_coupling_size_MHz": 7.1, "highest_NQR_line_MHz": 1.94}, "O10": {"Vzz_1e21_V_per_m2": -10.5, "asymmetry": 0.79, "isotope": "17O", "quadrupole_coupling_size_MHz": 6.52, "highest_NQR_line_MHz": 1.79}, "O11": {"Vzz_1e21_V_per_m2": -12.1, "asymmetry": 0.76, "isotope": "17O", "quadrupole_coupling_size_MHz": 7.51, "highest_NQR_line_MHz": 2.07}}}, "structure": {"cell": {"a": 5.703, "b": 9.92, "c": 10.19, "alpha": 87.89, "beta": 89.7, "gamma": 89.73}, "sites": [["Sr", "2i", 0.2483, 0.3846, 0.006], ["Sr", "2i", 0.2485, 0.0316, 0.106], ["Sr", "2i", 0.2489, 0.1222, 0.4579], ["Sr", "2i", 0.2515, 0.4744, 0.3763], ["Bi", "2i", 0.2925, 0.7457, 0.7722], ["Pt", "2i", 0.248, 0.368, 0.6788], ["Pt", "2i", 0.2494, 0.1182, 0.7762], ["Pt", "2i", 0.2506, 0.8037, 0.3978], ["Pt", "2i", 0.2518, 0.7096, 0.1487], ["O", "2i", 0.003, 0.3291, 0.5389], ["O", "2i", 0.0027, 0.5703, 0.1952], ["O", "2i", 0.0076, 0.9463, 0.3461], ["O", "2i", 0.0153, 0.1678, 0.9144], ["O", "2i", 0.2501, 0.9332, 0.8654], ["O", "2i", 0.2543, 0.6353, 0.9475], ["O", "2i", 0.3383, 0.2535, 0.2321], ["O", "2i", 0.484, 0.1663, 0.9128], ["O", "2i", 0.4957, 0.9449, 0.3493], ["O", "2i", 0.4971, 0.3299, 0.5394], ["O", "2i", 0.4958, 0.4281, 0.804]], "relaxed_in": "r²SCAN", "starting_structure": "a guess, made by putting other elements into another crystal's structure, and relaxing or resizing it with learned potentials"}, "ground_state": {"method": "r²SCAN", "program": "dft", "energy_above_hull_meV_per_atom": 2, "magnetic_order": "antiferromagnetic"}, "notes_on_the_results": {"notes": ["In 10²¹ V/m², Vzz comes out as +46.7 (asymmetry 0.05) at Pt1, +23.1 (asymmetry 0.24) at Pt2, +22.7 (asymmetry 0.17) at Pt3 and +12.2 (asymmetry 0.08) at Pt4. That isn't given as a value, since it's what is left of large parts that cancel, on which our codes have disagreed.", "By Löwdin's projections, Bi's p orbital along the axis of Vzz holds 0.76 electrons, and the two across it 0.55 each on average. These counts move charge from anions to cations, so they compare only between sites with like neighbours, and to about 0.03 electron. In our tests such counts followed large changes of a gradient, but not always those of about 10%.", "Where the asymmetry is near 1, Vzz's sign and axis say little.", "The remaining notes are on the crystal's structure and ground state.", "The ground state's band edges weren't searched for again with spin–orbit coupling, so its gap with that may be too wide.", "Without a U, the gap in r²SCAN of a compound with moments on an open d shell can be several times too narrow."]}, "run_times": {"this_property": ["r²SCAN single point with electric field gradients (80 atoms, 96 k-points, spin-polarised, 800 eV cutoff): 14 min on 32 vCPUs (Intel Xeon).", "r²SCAN single point (80 atoms, 96 k-points, spin-polarised): 8.2 min on 32 vCPUs (AMD EPYC).", "Together these used 12 vCPU-hours."]}}